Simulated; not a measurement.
{"formula": "Sr2TiRh4As3", "space_group": "P-4m2", "property": "plasma frequency and Fermi velocity", "method": {"name": "r²SCAN", "program": "The DFT code and BoltzTraP2 26.3.1", "known_error": "In our tests on 28 metals, its plasma frequencies missed the measured ones by 13% in the median and were mostly too high, most of all in the magnets Fe and FeSn, at 1.7 and 2.6 times the measured."}, "notes": ["BoltzTraP2 interpolated the bands from 126 irreducible k-points. The sums over the Fermi surface are at 300 K, without spin–orbit coupling. The plasma frequency is Drude's, unscreened. All electrons are taken to have one mean free path λ, which isn't calculated. Correlations that make electrons heavier are left out."], "structure": {"cell": {"a": 4.147, "c": 10.791}, "sites": [["Sr", "2g", 0, 0.5, 0.2555], ["Ti", "1a", 0, 0, 0], ["Rh", "1c", 0.5, 0.5, 0.5], ["Rh", "1d", 0, 0, 0.5], ["Rh", "2g", 0, 0.5, 0.8656], ["As", "1b", 0.5, 0.5, 0], ["As", "2g", 0, 0.5, 0.6317]], "relaxed_in": "r²SCAN", "starting_structure": "a calculated one from the Alexandria database"}, "values": {"plasma_frequency_eV": 2.43, "rms_fermi_velocity_1e5_m_per_s": 2.83, "resistivity_times_mean_free_path_1e-16_ohm_m2": 26.5, "lowest_plasma_frequency_eV": 1.68, "highest_plasma_frequency_eV": 2.73, "resistivity_times_mean_free_path_along_best_axis_1e-16_ohm_m2": 22.1, "resistivity_times_mean_free_path_along_worst_axis_1e-16_ohm_m2": 44.1}, "ground_state": {"method": "r²SCAN", "program": "dft", "energy_above_hull_meV_per_atom": 85, "magnetic_order": "none"}, "notes_on_the_results": {"notes": ["The plasma frequency is 2.73 eV in the ab plane and 1.68 along c, with a root mean square of 2.43. On their own k-mesh, these sums have 0.52 states per eV and atom at the Fermi level.", "The resistivity times λ is 22.1 × 10⁻¹⁶ Ω m² in the ab plane and 44.1 along c, with a harmonic mean of 26.5."]}, "run_times": {"this_property": ["r²SCAN single point with band energies (10 atoms, 256 k-points, bands at 50 k-points): 34 s on 4 vCPUs (Intel Xeon).", "r²SCAN single point with band energies, 2 runs (10 atoms, 256 k-points): 16 s (bands at 126 k-points) and 31 s (bands at 320 k-points) on 16 vCPUs (Intel Xeon).", "BoltzTraP2, band interpolation and Boltzmann transport, 2 runs (10 atoms, 6 bands): 2 s (50 irreducible k-points) and 2 s (126 irreducible k-points) on 4 vCPUs (Intel Xeon).", "Together these used 15 vCPU-minutes."]}}